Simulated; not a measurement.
{"material": "amorphous SiO₂/largely crystalline HfO₂ with an oxide layer of 75% Al and 25% Nb", "family": "dipole layers between amorphous silica and largely crystalline hafnia", "design": {"dopant": "Nb", "codopant": "Al", "share": 75}, "added_cations_1e14_per_cm2": {"Al": 5.44, "Nb": 1.81}, "method": "Learned potentials made this structure. NEP89 quenched the two films, and PET-MAD relaxed them, and then, with every mass set to 25 u, melted the middle of the stack at 5000 K, held it at 3200 K for 4.5 ps, cooled it to 1400 K in 9 ps and then to 100 K, and relaxed it. r²SCAN at 500 eV (PAW, Γ point, dipole correction) then relaxed it for up to 12 steps, towards 0.12 eV/Å. Atoms tagged 0 stayed where the potentials put them, and those tagged 2 moved as one body. The undoped stacks' and crystalline oxides' values were calculated beforehand in the DFT code, with the same PAW files. A threshold shift is the vacuum step of a blank, which is the same stack with a layer of HfO₂, less this stack's.", "check_against_measurements": "This method missed its check: for six elements, differences between mean shifts were 0.32 V off, where 0.25 was allowed and predicting no change gives 0.44. That supports a large change's direction, and not its size. The other quantities are unchecked. Measured with Al alone, in other stacks: +40 mV for each 10¹⁴/cm² (Suarez-Segovia et al., IEEE Electron Device Letters), and +0.12 V for 0.56 nm of its oxide (Zheng et al., IEEE Transactions on Electron Devices, 2022). No measured shift was compared for Nb.", "limits": "There is no silicon channel, gate metal or fixed charge, and the layer was put at the interface by hand. The potentials have no explicit long-range electrostatics. PET-MAD's energies favour large dipoles more than r²SCAN's do, so it probably exaggerates differences between layers. The slab's free faces can set its gap. The melt's height is fixed by an assumed volume for each oxide, which the added thickness mostly repeats.", "note": "This is one small glass. Its step scatters from glass to glass by 0.6 to 1.2 V, depending on the layer, so only the mean of many is a prediction. A state's shares are as the DFT code divides it among the atoms, and another division would give other shares.", "zero_of_the_shifts": "The blank only adds HfO₂ to HfO₂, which should shift nothing, yet its vacuum step lies 0.26 ± 0.05 V from that of the stack with no layer, for an unknown cause. So the zero of these shifts is unsure by about that much, and those from the blank were mostly more negative than the measured ones.", "threshold_shift_of_all_cells_V": {"mean": 0.291, "standard_error": 0.074, "cells": 128, "mean_from_the_stack_with_no_layer": 0.556}, "r2SCAN": {"vacuum_step_hafnia_less_silica_eV": -2.074, "slab_gap_eV": 3.784, "highest_filled_state_shares": {"Si": 0.01, "O": 0.95, "Hf": 0.02, "Al": 0.01, "Nb": 0.01}, "lowest_empty_state_shares": {"Si": 0.01, "O": 0.34, "Hf": 0.1, "Al": 0.02, "Nb": 0.53}, "threshold_shift_V": -0.068, "largest_force_left_eV_per_angstrom": 0.081, "dopants": {"Al": {"effective_coordination_number": 4.18, "oxygen_bond_angstrom": 1.794, "share_of_its_oxygens_on_Si": 0.33, "share_of_its_oxygens_on_Hf": 0.67}, "Nb": {"effective_coordination_number": 4.59, "oxygen_bond_angstrom": 1.897, "share_of_its_oxygens_on_Si": 0.5, "share_of_its_oxygens_on_Hf": 0.3}}, "Si_O_Si_bridges": 41, "oxygens_on_one_Si": 14, "O_O_bonds": 0}, "structure_from_the_learned_potentials": {"cell_angstrom": [10.5, 10.5, 29.0], "elements": "Si Si O O O Si O Si Si O O Si O O Si O O O O O O Si O O Si Si Si Si O O O Si O O O O Si O Si O O O O O Si O O O Si O O Si O Si O O Si O O O Si O Si O O O O O Si O Si O Hf O Hf O O O O O O O O O Hf Hf Hf Hf O O O O O O O Hf Hf Hf O O O O O Hf Hf O O O O Hf O Hf O O O Hf O Hf Hf O Hf O O Hf O O O O Hf Hf Hf O Hf O O O O O Hf O Hf O O O O O Al O Al O O O O Nb O Nb Al O O Al O O O O Al Al", "tags": "1101001110111000010010110100001001100010000000110111110001011111001110111111111111212121212221121122212222212222121221221212122121211121211112221111111111111111111111", "positions_angstrom": [[9.65, 6.433, 12.083], [5.683, 7.505, 9.604], [6.332, 1.3, 5.296], [4.894, 5.097, 12.653], [5.314, 8.679, 8.504], [4.929, 1.329, 6.15], [5.013, 2.858, 10.743], [8.351, 3.989, 10.659], [1.611, 7.604, 13.437], [9.841, 3.925, 7.023], [8.6, 2.44, 11.041], [7.647, 0.929, 14.818], [2.747, 2.109, 10.049], [1.359, 10.039, 5.543], [8.41, 9.022, 7.49], [3.289, 8.158, 5.723], [5.456, 6.79, 6.519], [6.967, 4.515, 11.303], [3.045, 9.826, 7.736], [9.927, 9.384, 7.061], [4.42, 6.575, 10.107], [8.284, 3.799, 7.485], [4.408, 0.161, 10.019], [3.927, 1.089, 12.402], [10.483, 0.13, 6.188], [0.595, 2.287, 13.032], [7.74, 1.018, 6.07], [6.879, 6.454, 7.214], [4.402, 2.863, 6.23], [0.426, 1.409, 7.058], [1.259, 9.162, 13.66], [3.821, 6.833, 6.502], [3.861, 0.31, 5.46], [9.282, 4.65, 15.914], [9.467, 5.068, 11.184], [8.003, 7.577, 6.885], [0.567, 2.962, 7.449], [3.082, 6.84, 7.98], [4.032, 1.52, 10.856], [7.867, 2.301, 7.057], [8.279, 9.181, 9.082], [9.19, 0.723, 5.317], [6.716, 6.516, 8.833], [3.444, 5.372, 5.876], [4.472, 10.071, 8.509], [1.948, 3.514, 6.875], [8.755, 1.589, 15.82], [8.222, 10.24, 11.369], [2.856, 9.693, 6.106], [10.368, 1.038, 12.279], [3.484, 0.526, 15.121], [3.354, 5.724, 9.181], [6.478, 8.241, 10.805], [8.416, 5.484, 14.852], [8.104, 3.951, 9.077], [0.556, 2.949, 9.068], [3.469, 4.04, 6.825], [1.759, 9.27, 16.325], [7.447, 10.14, 6.852], [6.082, 1.196, 15.058], [5.639, 3.832, 11.866], [3.986, 2.974, 14.743], [1.677, 3.311, 10.24], [1.304, 3.151, 11.828], [3.98, 4.497, 8.33], [5.157, 0.792, 7.684], [2.214, 4.892, 10.03], [3.114, 7.442, 12.94], [8.78, 1.125, 11.968], [7.414, 4.981, 6.789], [8.015, 8.818, 10.648], [8.956, 7.671, 11.28], [7.407, 6.673, 19.638], [1.431, 6.928, 14.973], [7.686, 1.509, 19.58], [9.083, 6.276, 13.6], [10.203, 3.332, 13.856], [5.637, 8.846, 16.622], [7.609, 6.626, 15.711], [9.119, 7.985, 20.058], [2.017, 0.274, 19.33], [9.495, 0.551, 19.03], [2.262, 9.605, 23.695], [3.836, 4.87, 17.923], [2.26, 2.921, 22.17], [10.308, 2.887, 15.835], [5.76, 8.17, 22.175], [2.875, 2.165, 16.238], [4.011, 6.766, 21.689], [5.682, 2.337, 19.947], [9.262, 9.601, 23.7], [7.51, 9.288, 21.882], [2.26, 1.545, 23.642], [9.154, 5.597, 19.232], [4.345, 9.97, 18.755], [4.012, 0.255, 23.267], [9.043, 9.177, 18.316], [5.484, 3.719, 18.291], [2.261, 6.795, 23.645], [0.511, 9.288, 21.879], [0.514, 6.767, 21.688], [7.234, 4.613, 14.165], [0.51, 4.038, 21.877], [5.761, 2.922, 22.17], [7.512, 0.254, 23.268], [2.258, 4.353, 23.696], [7.509, 6.768, 21.689], [2.046, 5.493, 19.756], [4.01, 1.517, 21.686], [7.511, 5.505, 23.268], [0.513, 1.516, 21.684], [9.261, 2.92, 22.169], [5.845, 5.327, 19.495], [5.762, 4.349, 23.699], [7.527, 3.146, 18.357], [4.01, 5.505, 23.27], [7.512, 1.516, 21.685], [2.496, 9.101, 18.263], [0.511, 5.504, 23.267], [9.261, 6.792, 23.642], [0.632, 1.825, 19.151], [4.011, 4.039, 21.882], [2.402, 7.96, 20.037], [9.261, 8.171, 22.174], [0.504, 8.616, 18.57], [4.014, 9.291, 21.878], [9.261, 1.54, 23.638], [7.394, 7.904, 18.119], [2.262, 8.171, 22.172], [3.782, 1.243, 19.636], [0.512, 0.255, 23.266], [1.271, 1.521, 14.407], [3.811, 6.346, 19.531], [9.32, 2.824, 20.097], [5.76, 9.599, 23.704], [5.682, 7.94, 19.966], [9.262, 4.351, 23.697], [2.318, 2.659, 20.022], [2.635, 5.718, 16.488], [5.8, 7.775, 13.874], [0.553, 6.738, 19.488], [5.762, 1.539, 23.637], [7.512, 4.039, 21.88], [5.758, 6.79, 23.645], [4.12, 2.174, 17.833], [5.758, 2.86, 13.162], [9.053, 3.963, 18.703], [7.987, 1.396, 13.319], [4.512, 6.661, 13.431], [1.202, 1.503, 17.092], [4.245, 5.777, 15.034], [0.967, 6.488, 17.393], [3.53, 7.363, 17.793], [5.456, 4.224, 14.678], [7.786, 9.778, 14.805], [6.8, 8.286, 15.338], [1.907, 10.284, 14.79], [10.425, 3.34, 17.917], [1.854, 3.938, 16.025], [0.557, 7.894, 16.287], [9.477, 8.574, 16.49], [0.689, 6.856, 12.325], [7.093, 10.327, 18.729], [5.976, 4.013, 16.416], [5.872, 9.033, 18.432], [4.683, 1.444, 13.962]]}, "structure_after_r2SCAN": {"cell_angstrom": [10.5, 10.5, 29.0], "elements": "Si Si O O O Si O Si Si O O Si O O Si O O O O O O Si O O Si Si Si Si O O O Si O O O O Si O Si O O O O O Si O O O Si O O Si O Si O O Si O O O Si O Si O O O O O Si O Si O Hf O Hf O O O O O O O O O Hf Hf Hf Hf O O O O O O O Hf Hf Hf O O O O O Hf Hf O O O O Hf O Hf O O O Hf O Hf Hf O Hf O O Hf O O O O Hf Hf Hf O Hf O O O O O Hf O Hf O O O O O Al O Al O O O O Nb O Nb Al O O Al O O O O Al Al", "tags": "1101001110111000010010110100001001100010000000110111110001011111001110111111111111212121212221121122212222212222121221221212122121211121211112221111111111111111111111", "positions_angstrom": [[9.502, 6.422, 12.087], [5.663, 7.495, 9.589], [6.332, 1.3, 5.296], [4.707, 5.104, 12.548], [5.314, 8.679, 8.504], [4.929, 1.329, 6.15], [4.946, 2.819, 10.682], [8.21, 4.002, 10.659], [1.466, 7.663, 13.29], [9.841, 3.925, 7.023], [8.381, 2.451, 11.051], [7.421, 0.95, 14.797], [2.67, 2.088, 10.068], [1.359, 10.039, 5.543], [8.41, 9.022, 7.49], [3.289, 8.158, 5.723], [5.456, 6.79, 6.519], [6.808, 4.564, 11.224], [3.045, 9.826, 7.736], [9.927, 9.384, 7.061], [4.408, 6.563, 10.1], [8.284, 3.799, 7.485], [4.371, 0.141, 10.016], [3.821, 1.059, 12.372], [10.483, 0.13, 6.188], [0.423, 2.352, 12.962], [7.74, 1.018, 6.07], [6.879, 6.454, 7.214], [4.402, 2.863, 6.23], [0.426, 1.409, 7.058], [1.098, 9.223, 13.469], [3.821, 6.833, 6.502], [3.861, 0.31, 5.46], [8.983, 4.644, 15.873], [9.326, 5.049, 11.222], [8.003, 7.577, 6.885], [0.567, 2.962, 7.449], [3.082, 6.84, 7.98], [3.964, 1.49, 10.833], [7.867, 2.301, 7.057], [8.279, 9.181, 9.082], [9.19, 0.723, 5.317], [6.716, 6.516, 8.833], [3.444, 5.372, 5.876], [4.472, 10.071, 8.509], [1.948, 3.514, 6.875], [8.54, 1.578, 15.801], [8.1, 10.243, 11.361], [2.856, 9.693, 6.106], [10.208, 1.098, 12.219], [3.269, 0.549, 15.042], [3.341, 5.722, 9.17], [6.419, 8.245, 10.8], [8.153, 5.504, 14.795], [8.104, 3.951, 9.077], [0.556, 2.949, 9.068], [3.469, 4.04, 6.825], [1.424, 9.358, 16.168], [7.447, 10.14, 6.852], [5.88, 1.315, 15.057], [5.504, 3.843, 11.79], [3.773, 3.01, 14.65], [1.643, 3.324, 10.236], [1.21, 3.199, 11.812], [3.98, 4.497, 8.33], [5.157, 0.792, 7.684], [2.205, 4.893, 10.025], [2.966, 7.512, 12.79], [8.614, 1.139, 11.954], [7.414, 4.981, 6.789], [7.946, 8.825, 10.631], [8.862, 7.672, 11.28], [7.063, 6.796, 19.427], [1.243, 7.028, 14.833], [7.342, 1.604, 19.391], [8.926, 6.308, 13.609], [9.98, 3.366, 13.767], [5.234, 8.909, 16.465], [7.332, 6.6, 15.678], [8.73, 8.102, 19.864], [1.68, 0.36, 19.204], [9.151, 0.638, 18.889], [1.897, 9.703, 23.506], [3.5, 4.966, 17.794], [1.894, 3.018, 21.98], [10.058, 2.924, 15.746], [5.394, 8.267, 21.986], [2.579, 2.214, 16.088], [3.645, 6.864, 21.5], [5.34, 2.446, 19.794], [8.896, 9.699, 23.511], [7.144, 9.386, 21.693], [1.894, 1.642, 23.453], [8.793, 5.694, 19.031], [3.995, 10.079, 18.592], [3.647, 0.353, 23.078], [8.717, 9.284, 18.118], [5.155, 3.83, 18.148], [1.895, 6.893, 23.456], [0.145, 9.386, 21.69], [0.148, 6.865, 21.499], [7.016, 4.638, 14.044], [0.145, 4.136, 21.688], [5.395, 3.019, 21.98], [7.146, 0.352, 23.079], [1.892, 4.451, 23.507], [7.143, 6.866, 21.5], [1.698, 5.594, 19.598], [3.644, 1.615, 21.496], [7.145, 5.602, 23.079], [0.147, 1.614, 21.495], [8.895, 3.018, 21.98], [5.514, 5.442, 19.341], [5.396, 4.447, 23.51], [7.194, 3.228, 18.172], [3.644, 5.602, 23.081], [7.146, 1.614, 21.496], [2.15, 9.203, 18.112], [0.146, 5.602, 23.078], [8.895, 6.889, 23.453], [0.29, 1.904, 19.036], [3.645, 4.137, 21.692], [2.056, 8.052, 19.858], [8.895, 8.268, 21.984], [0.158, 8.704, 18.424], [3.648, 9.389, 21.689], [8.895, 1.638, 23.449], [7.051, 8.025, 17.878], [1.896, 8.269, 21.983], [3.44, 1.349, 19.46], [0.146, 0.353, 23.076], [1.092, 1.577, 14.325], [3.467, 6.441, 19.355], [8.956, 2.938, 19.914], [5.394, 9.696, 23.514], [5.349, 8.061, 19.77], [8.896, 4.449, 23.508], [1.977, 2.76, 19.855], [2.346, 5.793, 16.312], [5.629, 7.743, 13.828], [0.2, 6.804, 19.284], [5.396, 1.637, 23.448], [7.146, 4.137, 21.69], [5.392, 6.888, 23.455], [3.803, 2.289, 17.684], [5.584, 2.889, 13.102], [8.719, 4.06, 18.475], [7.812, 1.384, 13.305], [4.33, 6.686, 13.299], [0.922, 1.576, 16.995], [3.963, 5.812, 14.884], [0.649, 6.562, 17.211], [3.18, 7.458, 17.623], [5.222, 4.273, 14.564], [7.471, 9.805, 14.792], [6.534, 8.285, 15.343], [1.705, 10.324, 14.64], [10.149, 3.427, 17.804], [1.585, 3.996, 15.871], [0.265, 7.954, 16.1], [9.176, 8.605, 16.318], [0.554, 6.811, 12.264], [6.747, 10.437, 18.53], [5.706, 4.206, 16.32], [5.514, 9.157, 18.244], [4.503, 1.47, 13.933]]}, "run_times": ["melt and quench of 2 cells with the learned potential PET-MAD, 64 runs (166 atoms): 2,433 to 7,485 s each on 4 vCPUs (AMD EPYC, Intel Xeon).", "r²SCAN relaxation, 128 runs (166 atoms): 93 to 1,123 s each on 16 vCPUs (AMD EPYC, Intel Xeon).", "HSE06 single point, 4 runs (166 atoms): 483 to 681 s each on 16 vCPUs (AMD EPYC)."]}